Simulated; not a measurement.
{"formula": "KCaI3", "space_group": "Cmcm", "property": "spin–orbit splittings at the band edges", "method": {"name": "r²SCAN with spin–orbit coupling", "program": "dft", "known_error": "In our tests on 11 semiconductors with no atom heavier than tellurium, r²SCAN's split-off energies were typically 5% under the measured ones (in Carrier and Wei, arXiv:cond-mat/0403409), while its gaps are usually too narrow, and its spin splittings have had only one test against measurement (Sakano et al., arXiv:1205.3005)."}, "notes": ["The bands, and so the gap, were made self-consistent with spin–orbit coupling, with no atom moved.", "The crystal has an inversion, which with time reversal keeps every level twofold, so no band's spins are split.", "Coordinates of k are in the reciprocal axes of the conventional cell.", "The remaining notes are on the crystal's structure and ground state.", "The gap of a halide in r²SCAN+rVV10 is typically 25 to 35% too narrow, by our tests.", "With spin–orbit coupling a gap in r²SCAN+rVV10 is usually too narrow, so it needn't be nearer the real one than the gap without."], "caution": "Some of these results are doubtful; see the notes after them.", "structure": {"cell": {"a": 4.537, "b": 14.973, "c": 11.579}, "sites": [["K", "4c", 0, 0.2508, 0.25], ["Ca", "4a", 0, 0, 0], ["I", "4c", 0, 0.9272, 0.25], ["I", "8f", 0, 0.362, 0.5574]], "relaxed_in": "r²SCAN+rVV10", "starting_structure": "a calculated one from the Materials Project"}, "values": {"r²SCAN_gap_without_the_coupling_eV": 4.0, "r²SCAN_gap_with_the_coupling_eV": 3.72, "valence_top_at": "Γ", "conduction_bottom_at": "zone-boundary point k = (0, 1, 0)", "valence_spin_splitting_meV": 0, "valence_spin_splitting_coefficient_α_eV_Å": 0, "conduction_spin_splitting_meV": 0, "conduction_spin_splitting_coefficient_α_eV_Å": 0}, "ground_state": {"method": "r²SCAN+rVV10", "program": "dft", "energy_above_hull_meV_per_atom": 0, "magnetic_order": "none"}, "notes_on_the_results": {"notes": ["Without the coupling, the valence edge at Γ has three levels within 120 meV. With it, the second pair of levels there lies 60 meV lower than the first, and the third 440 meV lower. The closest fit to one threefold level has a split-off energy of 401 meV. That doesn't count as a value, since without the coupling another level lies only 266 meV beyond them, and may be among those pairs.", "Without the coupling, the conduction edge isn't a threefold level that lies clear of the other bands, so it gets no split-off energy."]}, "run_times": {"this_property": ["r²SCAN single point, 2 runs (10 atoms): 15 s (24 k-points) and 30 s (120 k-points) on 4 vCPUs (Intel Xeon).", "r²SCAN single point with band energies, 2 runs (10 atoms, 24 k-points): 23 s (bands at 8 k-points) and 54 s (bands at 49 k-points) on 4 vCPUs (Intel Xeon).", "r²SCAN+SOC single point with band energies (10 atoms, 24 k-points, with a search for the band edges over many further k-points): 34 s on 16 vCPUs (Intel Xeon).", "Together these used 17 vCPU-minutes."]}}